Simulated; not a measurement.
{"formula": "TiVO4", "space_group": "C222_1", "property": "orbital make-up of the electronic states", "method": {"name": "r²SCAN+U (U = 1.4 eV on Ti and 1 eV on V), with Löwdin's projections of the states", "program": "our DFT code", "known_error": "In our tests on eleven compounds of Cr to Ni, VASP's U, which acts on other orbitals than our DFT code's, gave the d states 1 to 9 points more of the valence edge, in one made the lowest empty state another band's, and moved the d states' centre up by up to 0.4 eV and the anion's p down by up to 0.6 in the five where those were compared, while another choice of orbitals often changes a share by 10 to 60% of itself."}, "notes": ["Our DFT code projects the states on free atoms' orbitals, made orthogonal by Löwdin's method, and our own script averages over energy, so counts and shares are approximate.", "A shell's centre is the mean energy of the middle 80% of its filled states, over all its element's atoms, and its marks are the means around their 10% and 90% points. Its count includes its share of the bonds, so a formally empty shell has one too.", "What a shell has below the lowest energy that is counted, as in the 2s bands of N, O and F, is left out, so its count can be short.", "Energies are from the valence-band top, and states are counted down to −12 eV. A shell may have gaps between its marks, so its centre is a mean and needn't be a level. Weight in a distant band can pull a mark far out, and the centre too.", "The U lowers the filled states of the shell that it acts on and raises the empty ones, so these figures depend on its size.", "The shares of the highest filled and the lowest empty state are means over any states that are degenerate with them. Those within 0.3 eV can differ, since a flatter band nearby can outweigh that state.", "The rest of the states lies in shells that aren't named, such as most elements' outer s, or in no orbital, as between the atoms. Most metals' empty p shells aren't projected on, so their neighbours' counts and shares take in part of that weight.", "The remaining notes are on the crystal's structure and ground state.", "r²SCAN+U can choose the wrong magnetic order, or give one to a crystal that really has none.", "A U can give moments to a compound with one d electron that really has none, as it does the metal SrVO₃, and VO₂, whose ions really pair."], "caution": "The crystal's structure or ground state is in some doubt; see the notes after the results.", "structure": {"cell": {"a": 5.295, "b": 9.607, "c": 5.304}, "sites": [["Ti", "4a", 0.2399, 0, 0], ["V", "4b", 0, 0.2549, 0.25], ["O", "4b", 0, 0.0372, 0.25], ["O", "4b", 0, 0.4493, 0.25], ["O", "8c", 0.2451, 0.2098, 0.0144]], "relaxed_in": "r²SCAN+U (U = 1.4 eV on Ti and 1 eV on V)", "starting_structure": "a calculated one from the Materials Project"}, "values": {"filled_shells": {"Ti 3d": {"electrons_per_atom": 1.9, "centre_eV": -4.76, "lower_mark_eV": -6.1, "upper_mark_eV": -2.7}, "V 3d": {"electrons_per_atom": 2.9, "centre_eV": -3.77, "lower_mark_eV": -6.1, "upper_mark_eV": -0.4}, "O 2p": {"electrons_per_atom": 4.9, "centre_eV": -3.95, "lower_mark_eV": -6.0, "upper_mark_eV": -2.0}}, "shares_within_0.3_eV_of_the_valence_band_top_percent": {"V 3d": 68, "O 2p": 27, "Ti 3d": 3, "the rest": 2}, "shares_within_0.3_eV_of_the_conduction_band_bottom_percent": {"V 3d": 87, "O 2p": 10, "Ti 3d": 3}, "shares_of_the_highest_filled_state_percent": {"V 3d": 61, "O 2p": 36, "Ti 3d": 1, "the rest": 2}, "shares_of_the_lowest_empty_state_percent": {"V 3d": 90, "O 2p": 6, "Ti 3d": 5}, "other_spins_edge_below_the_valence_band_top_eV": 1.51, "other_spins_edge_above_the_conduction_band_bottom_eV": 0.83, "top_and_bottom_have_opposite_spins": false}, "ground_state": {"method": "r²SCAN+U", "program": "our DFT code", "energy_above_hull_meV_per_atom": 30, "magnetic_order": "ferromagnetic"}, "notes_on_the_results": {"notes": ["The remaining notes are on the crystal's structure and ground state.", "Another structure of this formula, one from Alexandria in space group C2/m, lies 25 meV per atom below the crystal.", "The electrons with a U may settle in several states, and this is the lowest that a search found in this cell."]}, "run_times": {"this_property": ["Our DFT code, r²SCAN+U single point with density of states (12 atoms, 294 k-points, 1,584-point k-mesh for the density of states, spin-polarised): 71 s on 16 vCPUs (AMD EPYC)."]}}